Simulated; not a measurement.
{"formula": "Li2Se", "space_group": "Fm-3m", "property": "electronic permittivity and Born charges", "method": {"name": "HSE06 perturbation theory, with the ions held, on the structure from r²SCAN", "program": "dft", "known_error": "In our tests of HSE06 on 19 crystals without moments, the electronic permittivity was typically 2% from the measured one, and at worst 35% too low."}, "notes": ["The indices and the reflectance, at normal incidence, hold well below the gap and above the vibrations, and the polarisability is by Clausius and Mossotti's relation.", "The structure's stability wasn't tested in HSE06.", "The remaining notes are on the crystal's structure and ground state.", "The gap in r²SCAN is typically 20 to 30% too narrow, by our tests."], "caution": "The crystal's structure or ground state is in some doubt; see the notes after the results.", "values": {"electronic_permittivity": 4.05, "refractive_index": 2.01, "principal_refractive_indices": [2.012, 2.012, 2.012], "birefringence": 0.0, "reflectance_below_the_gap": 0.113, "electronic_polarisability_Å3_per_formula_unit": 6.45, "electronic_permittivity_tensor": [[4.05, 0, 0], [0, 4.05, 0], [0, 0, 4.05]], "born_charges_e": [{"site": "Li", "mean": 0.97}, {"site": "Se", "mean": -1.95}]}, "structure": {"cell": {"a": 5.985}, "sites": [["Li", "8c", 0.25, 0.25, 0.25], ["Se", "4a", 0, 0, 0]], "relaxed_in": "r²SCAN", "starting_structure": "a measured one from the Crystallography Open Database"}, "ground_state": {"method": "r²SCAN", "program": "dft", "energy_above_hull_meV_per_atom": 0, "magnetic_order": "none"}, "notes_on_the_results": {"notes": ["The remaining notes are on the crystal's structure and ground state.", "Learned potentials relaxed some other structures of this formula and put them higher, and DFT didn't calculate them, so one may still be lower."]}, "run_times": {"this_property": ["HSE06 single point (3 atoms, 4×4×4 k-mesh): 5 s on 16 vCPUs (AMD EPYC).", "HSE06 DFPT permittivity and Born charges with their ground state (3 atoms, 4×4×4 k-mesh, further k-points of its own for the field's response): 13 s on 16 vCPUs (AMD EPYC).", "Together these used 4.8 vCPU-minutes."]}}